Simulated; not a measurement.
{"formula": "Y4C2P", "space_group": "Cmcm", "property": "plasma frequency and Fermi velocity", "method": {"name": "r²SCAN", "program": "The DFT code and BoltzTraP2 26.3.1", "known_error": "In our tests on 28 metals, its plasma frequencies missed the measured ones by 13% in the median and were mostly too high, most of all in the magnets Fe and FeSn, at 1.7 and 2.6 times the measured."}, "notes": ["BoltzTraP2 interpolated the bands from 363 irreducible k-points. The sums over the Fermi surface are at 300 K, without spin–orbit coupling. The plasma frequency is Drude's, unscreened. All electrons are taken to have one mean free path λ, which isn't calculated. Correlations that make electrons heavier are left out.", "These are the figures of the magnetic order that is given, and can change much with that order."], "caution": "Some of these results are doubtful; see the notes after them.", "values": {"plasma_frequency_eV": 0.77, "rms_fermi_velocity_1e5_m_per_s": 1.89, "resistivity_times_mean_free_path_1e-16_ohm_m2": 179, "lowest_plasma_frequency_eV": 0.24, "highest_plasma_frequency_eV": 0.95, "resistivity_times_mean_free_path_along_best_axis_1e-16_ohm_m2": 121, "resistivity_times_mean_free_path_along_worst_axis_1e-16_ohm_m2": null}, "structure": {"cell": {"a": 3.741, "b": 12.077, "c": 12.362}, "sites": [["Y", "4a", 0, 0, 0], ["Y", "4c", 0, 0.4395, 0.25], ["Y", "8f", 0, 0.2657, 0.6097], ["C", "8f", 0, 0.3648, 0.0601], ["P", "4c", 0, 0.1109, 0.25]], "relaxed_in": "r²SCAN", "starting_structure": "a calculated one from the Alexandria database"}, "ground_state": {"method": "r²SCAN", "program": "dft", "energy_above_hull_meV_per_atom": 0, "magnetic_order": "antiferromagnetic"}, "notes_on_the_results": {"notes": ["The plasma frequency is 0.95 eV along b, 0.90 along a and 0.24 along c, with a root mean square of 0.77. On their own k-mesh, these sums have 0.13 states per eV and atom at the Fermi level.", "The resistivity times λ is 121 × 10⁻¹⁶ Ω m² along a, 126 along b and 1800 along c, with a harmonic mean of 179. A product of over 999 isn't given as a value, since it is only rough, and the k-mesh's noise can make it far too low.", "In this method it has few carriers, whose number rests on a slight overlap of the bands, so these figures are only rough.", "The remaining notes are on the crystal's structure and ground state.", "Each spin is spread over several atoms or lies between them. The spin density's absolute value adds up to 0.86 μB per formula unit, and the moments within atomic spheres, without their signs, to 0.17. The state that counts as parallel spins has a net moment of 0.97 μB per formula unit. DFT often gives a metal weak moments that the real one lacks, so this one's may not be real."]}, "run_times": {"this_property": ["r²SCAN single point with band energies, 2 runs (14 atoms, 324 k-points, spin-polarised): 4.3 min (bands at 68 k-points) and 8.4 min (bands at 147 k-points) on 4 vCPUs (Intel Xeon).", "r²SCAN single point with band energies, 3 runs (14 atoms, 324 k-points, spin-polarised): from 2.4 min (bands at 363 k-points) to 4.6 min (bands at 320 k-points) on 16 vCPUs (Intel Xeon), summing to 9.4 min.", "BoltzTraP2, band interpolation and Boltzmann transport, 3 runs (14 atoms): from 5 s (10 bands, 68 irreducible k-points) to 9 s (12 bands, 363 irreducible k-points) on 4 vCPUs (AMD EPYC), summing to 21 s.", "Together these used 3.4 vCPU-hours."]}}